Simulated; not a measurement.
{"formula": "K4NaCuO2S", "space_group": "P4/mmm", "property": "relaxed structure and formation energy", "method": {"name": "r²SCAN+rVV10", "program": "dft"}, "notes": ["A learned potential took the relaxation's first steps, and DFT finished it. No distortion of lower symmetry was looked for, except any that an order of spins or orbitals brings, so the crystal may be unstable against one.", "The hull is built from a list of measured and predicted phases of these elements, in the same method. Most of those were relaxed by a learned potential and then loosely by DFT, which in a few left the potential's cell as it was.", "In our tests the cohesive energies of 22 transition metals missed by 0.4 eV per atom on average, and a compound carries its elements' errors in proportion.", "Our list of phases has no other structure of this formula, so none was compared.", "r²SCAN binds monovalent Cu in oxides too weakly against divalent Cu and the metal, by about 0.1 eV for each Cu atom in our test against measurement. So it makes Cu₂O unstable against CuO and Cu, though the real one is stable.", "r²SCAN+rVV10 puts Cu's and Ag's filled d levels too high, so such a compound's gap is typically 0.6 to 1.1 eV too narrow, and can close."], "structure": {"cell": {"a": 5.275, "c": 7.992}, "sites": [["K", "4i", 0, 0.5, 0.2447], ["Na", "1a", 0, 0, 0], ["Cu", "1b", 0, 0, 0.5], ["O", "2g", 0, 0, 0.277], ["S", "1c", 0.5, 0.5, 0]], "relaxed_in": "r²SCAN+rVV10", "before_relaxation": {"source": "a calculated one from the Open Quantum Materials Database", "space_group": "P4/mmm", "cell": {"a": 5.287, "c": 8.088}, "sites": [["K", "4i", 0, 0.5, 0.2438], ["Na", "1a", 0, 0, 0], ["Cu", "1b", 0, 0, 0.5], ["O", "2g", 0, 0, 0.2781], ["S", "1c", 0.5, 0.5, 0]]}}, "values": {"formation_energy_eV_per_atom": -1.212, "energy_above_hull_meV_per_atom": 38, "cohesive_energy_eV_per_atom": 3.18, "band_gap_eV": 1.46, "gap_is_direct": false, "least_direct_gap_eV": 1.48, "density_g_per_cm3": 2.29, "volume_Å3_per_atom": 24.71, "magnetic_order": "none", "dimensions_of_bonding": 3, "is_polar": false, "nearest_neighbours_Å": {"Cu–O": 1.78, "Na–O": 2.21, "K–O": 2.65, "K–S": 3.28}, "neighbours": {"K": "2 O at 2.65 Å (169° apart), 2 Na at 3.28 Å and 2 S at 3.28 Å [KO₂S₂, with angles of 93, 107 and 169°]", "Na": "2 O at 2.21 Å (180° apart)", "Cu": "2 O at 1.78 Å (180° apart)", "O": "1 Cu at 1.78 Å, 1 Na at 2.21 Å and 4 K at 2.65 Å [OCuNaK₄ octahedron, angles 84 to 96°]", "S": "8 K at 3.28 Å [SK₈ cube]"}, "shortest_distances_of_other_pairs_Å": {"K–Cu": 3.33, "K–K": 3.73, "Na–Cu": 4.0}, "lowest_mixture_of_other_formulas": [{"formula": "K3CuO2", "space_group": "P4_12_12", "share_of_atoms": 0.667, "formation_energy_eV_per_atom": -1.22, "structure_is_from": "the Materials Project"}, {"formula": "KNaS", "space_group": "Pnma", "share_of_atoms": 0.333, "formation_energy_eV_per_atom": -1.309, "structure_is_from": "the Materials Project"}], "energy_above_that_mixture_meV_per_atom": 38}, "notes_on_the_results": {"notes": ["The formation energy is relative to bcc K, bcc Na, fcc Cu, O₂ molecules and orthorhombic S₈.", "No moments survive from a start with parallel spins.", "The band gap is indirect, from Z to Γ. The least direct gap lies at Γ."], "on_the_method": {"known_error": "On compounds with a large volume per atom in our tests, it missed measured formation enthalpies by 0.06 eV per atom and volumes by 1.7% on average. Its competing phases and elements may have used any of our builds. Put on one zero, their energies agreed within 0.13 meV per atom in nine of ten, but about one magnetic run in fifty ended in another state."}}, "run_times": {"relaxation_and_ground_state": ["The learned potential PET-MAD, first guess at the structure, which DFT may not use (9 atoms): 9 s on 4 vCPUs (AMD EPYC).", "r²SCAN+rVV10 single point, 2 runs (9 atoms): 8 s (245 k-points) and 10 s (36 k-points, spin-polarised) on 4 vCPUs (Intel Xeon).", "r²SCAN+rVV10 relaxation (9 atoms, 36 k-points, 5 steps): 8 s on 4 vCPUs (Intel Xeon).", "r²SCAN+rVV10 single point with band energies, 2 runs (9 atoms, 36 k-points): 8 s (bands at 6 k-points) and 11 s (bands at 40 k-points) on 4 vCPUs (Intel Xeon).", "Together these used 3.6 vCPU-minutes."]}}